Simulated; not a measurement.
{"formula": "AgAlSiSe4", "space_group": "I-4", "property": "point defect", "of": {"defect": "interstitial H"}, "method": {"name": "r²SCAN+rVV10 supercell at one k-point, searched from several starting structures in PBEsol, corrected for its size, and set against HSE06's band edges", "program": "VASP 6.6.1, with our DFT code for the band edges and the permittivity, and pydefect 0.10.1 for the correction", "known_error": "Hydrogen's levels were 0.07 eV from measured ones on average in eight semiconductors; formation energies were 0.5 eV off for Schottky and Frenkel pairs, nearly all in halides, and a like calculation of neutral oxygen vacancies was 0.8 eV off."}, "notes": ["Charges from +1 to −3 were calculated, in a supercell of 56 atoms whose images lie 11.5 Å apart. There, at one mean-value k-point, away from Γ, VASP relaxed 17 defect structures with PBEsol, and then, with r²SCAN+rVV10, the best at each charge that the defect held. A relaxation stops, often at its first step in the second functional, once it is predicted to gain under 4 meV more in the first or 8 meV in the second, and that gain is counted. One that runs out of steps may have up to 50 meV left. The size correction (after Kumagai and Oba) uses a static permittivity of 8.5 to 8.7 by axis.", "H₂ is taken as no richer than at 1000 K and 1 bar, and all else is at 0 K.", "Only its likeliest places were calculated, so a lower one may have been missed. Only the nearest neighbours are listed, so longer bonds may be left out. HSE06 often makes so wide a gap too narrow, by a few tenths of an eV or, in the widest, by over 2 eV, so levels may lie further from one edge or both than is given, and one just inside the true gap may be missed. The edges' error also passes into the formation energies of charged states, and of those with a shallow or localised carrier.", "The remaining notes are on the crystal's structure and ground state.", "r²SCAN+rVV10 puts Cu's and Ag's filled d levels too high, so such a compound's gap is typically 0.6 to 1.1 eV too narrow, and can close."], "caution": "Some of these results are doubtful; see the notes after them.", "structure": {"cell": {"a": 5.766, "c": 10.184}, "sites": [["Ag", "2a", 0, 0, 0], ["Al", "2c", 0, 0.5, 0.25], ["Si", "2b", 0, 0, 0.5], ["Se", "8g", 0.2166, 0.2304, 0.6354]], "relaxed_in": "r²SCAN+rVV10", "starting_structure": "a guess, made by putting other elements into a structure that a learned potential had relaxed, and scaling its cell"}, "values": {"host_band_gap_eV": 2.94, "stable_charges": [1, -1], "transition_levels": [{"charges": "+1/-1", "above_valence_band_eV": 1.47, "below_conduction_band_eV": 1.47}], "formation_energy_with_fermi_level_at_valence_band_top_eV": {"+1": 0.47, "0": 2.59, "-1": 3.42, "-2": 6.85, "-3": 10.28}, "formation_energy_with_fermi_level_in_mid_gap_eV": 1.94, "growth_for_these_energies": {"favours_the_defect": "most", "chemical_potentials_from_elements_at_0_K_eV": {"H": -0.71}, "in_equilibrium_with": ["H₂ gas at 1000 K and 1 bar"]}}, "ground_state": {"method": "r²SCAN+rVV10", "program": "our DFT code", "energy_above_hull_meV_per_atom": 0, "magnetic_order": "none"}, "notes_on_the_results": {"notes": ["Aligned by the mean electrostatic potential, HSE06's valence-band top lies 0.40 eV below r²SCAN+rVV10's, and its conduction-band bottom 0.19 eV above r²SCAN+rVV10's, whose gap is 2.34 eV with the supercell's settings. Unless it is said below, a deep level stays put while those edges move, so its depth changes by that edge's shift.", "The level (+1/−1) takes more than one electron at once (negative U), and there the charge 0 lies 0.64 eV higher.", "At a charge of +1, it has 1 Se at 1.49 Å. At a charge of −1, it has 1 Si at 1.58 Å and 1 Al at 1.99 Å.", "These further numbers aren't settled. At a charge of 0 the search for a trapped hole found one that is bound by 0.84 eV, but only 23% of it lies on its leading atom. The distortion that traps the hole costs 0.65 eV, so that its light would peak at 1.45 eV."]}, "run_times": {"this_property": ["Our DFT code, r²SCAN single point, 2 runs (7 atoms): 13 s (245 k-points) and 14 s (4×4×4 k-mesh) on 4 vCPUs (AMD EPYC).", "Our DFT code, r²SCAN single point with band energies, 2 runs (7 atoms, 4×4×4 k-mesh): 12 s (bands at 19 k-points) and 20 s (bands at 63 k-points) on 4 vCPUs (AMD EPYC).", "Our DFT code, HSE06 single point with band energies (7 atoms, 4×4×4 k-mesh, bands at 4 k-points): 25 s on 16 vCPUs (AMD EPYC).", "Our DFT code, r²SCAN single point with band energies (7 atoms, 5×5×5 k-mesh, bands at 4 k-points): 6 s on 4 vCPUs (AMD EPYC).", "Our DFT code, r²SCAN DFPT Γ-point phonons, permittivity and Born charges with their ground state (7 atoms, 5×5×5 k-mesh, further k-points of its own for the field's response): 29 s on 16 vCPUs (Intel Xeon).", "pydefect, finite-size charge corrections, 26 runs: 2 to 3 s each on 4 vCPUs (Intel Xeon), summing to 54 s.", "Its runs, timed or not, include those on the perfect crystal, and any on an element, but not those behind its hull of competing phases."]}}